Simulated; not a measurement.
{"formula": "Ga2O3", "crystal": "β-Ga2O3", "space_group": "C2/m", "property": "how much a point defect lowers the lattice thermal conductivity", "of": {"defect": "Sb on Ga's site", "site": "4i (0.3412, 0, 0.1853)", "charge": 2, "unpaired_electrons": 0, "guest's_distance_from_that_site_in_r²SCAN_Å": 0.04, "masses_amu": {"Sb": 121.8, "Ga": 69.7}, "1e20_per_cm3_as_percent_of_the_atoms": 0.11}, "series": ["Defects on Ga's site in β-Ga2O3, at a charge of +2, as scatterers of heat", "Sb on Ga's site in β-Ga2O3, at each charge, as a scatterer of heat", "Sb on Ga's site in different crystals, at a charge of +2, as a scatterer of heat"], "method": {"programs": "VASP 6.6.1 for the forces, phono3py 4.13 for three-phonon scattering and the Boltzmann equation, FourPhonon 1.3 for four-phonon scattering, and our own scripts for the sum over the three lowest branches, isotope scattering (by Tamura's formula), relaxations, force constants and T-matrix", "steps": ["The defect's spin and starting structure were taken from a separate search of ours in VASP, among several structures.", "It was relaxed in r²SCAN in supercells of 90 and 160 sites, and from r²SCAN's structure in HSE06 and in PBEsol in 90, each at that method's own lattice constants, in a uniform background charge. Its distances and stretching constants are given for the large supercell in r²SCAN, and for the small one in the other two.", "In each of those, force constants were calculated for the guest and its first neighbours, and for any far-moved or spin-bearing atoms and their neighbours, by moves of ±0.02 Å, with symmetry used for equivalent atoms. In r²SCAN's small supercell that was done for the nearest 16 atoms, out to about the second neighbours, and every method takes the outer ones' part from there. HSE06 and PBEsol take the change from the small supercell to the large one from r²SCAN. Further out, to about 9 Å, the change in the force constants comes from the defect's strain and the pure crystal's third-order constants.", "Each phonon's rate of scattering is the T-matrix's, which holds to all orders for one defect in an endless crystal (after Mingo and others, 2010). It's averaged over the defect's orientations, multiplied by the concentration, and added to the phonon's other rates. A rate that is given for a frequency is a weighted mean over the phonons within about 12% of it, each scaled to it as the fourth power (or within about 20% and as the square, for the pure crystal's). So near a sharp resonance it can be far from the rate at that very frequency. Mass and bonds interfere, so their separate parts don't add up to the whole. A resonance here is a frequency at which one scattering channel's phase shift rises through an odd multiple of π/2, where that channel scatters as strongly as it can. It may be sharp or very broad, and is counted only if the shift goes on by at least 0.1π before it falls back. The shifts are found with the crystal's spectrum smoothed over about 0.2% of its highest frequency, so a resonance that needs a sharper feature of that spectrum, such as a flat band's edge, isn't counted. In 200 tests on coarser grids of frequencies and wavevectors, 96% gave the same result within 3%. In the others the lowest resonance moved by up to 60%, or was found on only one grid.", "The pure crystal was relaxed in each method, at 0 K and with no thermal expansion. HSE06's was relaxed in r²SCAN with the hybrid's change in the forces and stress added, as found in a supercell of 90 atoms.", "Its harmonic force constants come from moving each atom by ±0.02 Å, in r²SCAN in a supercell of 160 atoms. HSE06's and PBEsol's are those, plus the method's own difference from r²SCAN in 90 atoms. Each supercell has one k-point, away from Γ, and a cutoff of 420 eV. The dipoles' long-range part has VASP's Born charges in PBEsol, and the electronic permittivity in r²SCAN from our DFT code. It's multiplied by 1.05 in HSE06 and 0.91 in PBEsol, as fitted to their distant force constants.", "Its third- and fourth-order constants were fitted to the forces in small, randomly shaken supercells, in r²SCAN and in PBEsol. HSE06 has no fit of its own. It takes r²SCAN's, with the third order multiplied by 0.99, the ratio of the two methods' cubic forces in one shaken supercell.", "The conductivity is the lattice's alone, with three-phonon, four-phonon and natural isotope scattering, and is a mean over directions unless one is named. Relaxation times were summed over a mesh of 2,990 wavevectors, except in the three lowest branches, which our own script summed over 6,000 distinct ones that crowd towards Γ. There the three- and four-phonon rates are interpolated, with the three-phonon ones near Γ calculated on meshes two and four times as fine. For longer waves than were calculated, both are taken to fall as the square of the frequency. What the full solution of the Boltzmann equation adds to the relaxation times' result was taken from a mesh of 126 wavevectors, and the tunnelling between branches was added."], "known_error": "This method missed our pass mark against measurements at 300 K. For 11 impurities that give few free carriers, r²SCAN's added thermal resistivity is typically off by a factor of 1.6, either way, where the mark was 1.5. The worst three are off by 2.5 to 3, and the conductivity itself typically by 22%. Of 21 pairs of their samples that differ clearly, 15 are in the right order. A twelfth impurity gave no result. No oxide is in that check. It's much worse for dopants that give free carriers. For five in Si, 3C-SiC and GaN, the measured added resistivity is typically four times r²SCAN's, and can be far more, probably because the carriers' own scattering is left out. So these values aren't those of a crystal with that many free carriers. The change in the force constants is cut off beyond the nearest atoms, in every method alike. Against r²SCAN's own forces for a frozen sound wave, on ten dopants, that put the bonds' part of the scattering off by about 10% in the middle of the acoustic band, and by a typical factor of 1.5 (2.7 at worst) at the lowest frequencies tested, either way. Against published calculations of 12 defects, r²SCAN's added resistivity is within 40% for nine. For three shallow dopants it's about two to four times smaller than theirs, which we haven't explained."}, "results": {"r²SCAN": {"mean_conductivity_at_300_K_without_free_carriers_W_per_m_K": {"pure": 19.0, "1e17 per cm³": 19.0, "1e18 per cm³": 19.0, "1e19 per cm³": 18.8, "1e20 per cm³": 17.3, "1e21 per cm³": 11.6}, "defects_per_cm3_that_lower_it_by": {"a tenth": 1.1e+20, "half": "over 1e21"}, "with_1e20_defects_per_cm3": {"fall_at_300_K_percent": 9.2, "added_thermal_resistivity_at_300_K_m_K_per_kW": 5.3, "conductivity_at_300_K_with_part_of_the_scattering_W_per_m_K": {"the change of mass alone": 18.1, "the change of the bonds alone": 17.6}, "other_conductivities_W_per_m_K": {"along a, at 300 K": {"pure": 14.1, "with_defects": 13.0}, "along b, at 300 K": {"pure": 24.5, "with_defects": 21.8}, "across a and b, at 300 K": {"pure": 18.6, "with_defects": 17.1}, "at 200 K": {"pure": 32.5, "with_defects": 27.7}, "at 400 K": {"pure": 13.6, "with_defects": 12.7}, "at 600 K": {"pure": 8.71, "with_defects": 8.36}, "with boundaries that limit free paths to 20 nm, at 300 K": {"pure": 6.17, "with_defects": 5.65}, "with boundaries that limit free paths to 100 nm, at 300 K": {"pure": 10.2, "with_defects": 9.11}, "with boundaries that limit free paths to 1000 nm, at 300 K": {"pure": 15.0, "with_defects": 13.4}}, "below_which_half_of_the_heat_is_carried_by_relaxation_times_at_300_K": {"frequency_THz": {"pure": 2.3}, "free_path_nm": {"pure": 79}}, "mean_scattering_rates_of_phonons_at_300_K_per_ns": {"1 THz": {"by_the_defects": 0.17, "by_their_mass_alone": 0.048, "by_their_bonds_alone": 0.11, "in_the_pure_crystal": 16}, "1.5 THz": {"by_the_defects": 0.98, "by_their_mass_alone": 0.29, "by_their_bonds_alone": 0.67, "in_the_pure_crystal": 36}, "2 THz": {"by_the_defects": 4.8, "by_their_mass_alone": 1.3, "by_their_bonds_alone": 3.7, "in_the_pure_crystal": 63}, "3 THz": {"by_the_defects": 26, "by_their_mass_alone": 12, "by_their_bonds_alone": 18, "in_the_pure_crystal": 130}, "4 THz": {"by_the_defects": 62, "by_their_mass_alone": 28, "by_their_bonds_alone": 47, "in_the_pure_crystal": 210}, "6 THz": {"by_the_defects": 56, "by_their_mass_alone": 16, "by_their_bonds_alone": 58, "in_the_pure_crystal": 320}}}, "lowest_resonance": {"frequency_THz": 4.6}, "the_guest's_neighbours": [{"to": "3 O", "distance_Å": 1.97, "stretching_constant_eV_per_Å2": 13.5}, {"to": "1 O", "distance_Å": 2.0, "stretching_constant_eV_per_Å2": 10.8}, {"to": "2 O", "distance_Å": 2.02, "stretching_constant_eV_per_Å2": 8.9}], "Ga's_neighbours_in_the_pure_crystal": [{"to": "3 O", "distance_Å": 1.95, "stretching_constant_eV_per_Å2": 6.1}, {"to": "1 O", "distance_Å": 2.01, "stretching_constant_eV_per_Å2": 3.3}, {"to": "2 O", "distance_Å": 2.08, "stretching_constant_eV_per_Å2": 1.2}], "principal_stiffnesses_against_moving_that_atom_alone_eV_per_Å2": {"Sb": [32.5, 39.5, 43.1], "Ga in the pure crystal": [13.7, 18.4, 19.8]}}, "HSE06": {"mean_conductivity_at_300_K_without_free_carriers_W_per_m_K": {"pure": 16.4, "1e17 per cm³": 16.4, "1e18 per cm³": 16.4, "1e19 per cm³": 16.3, "1e20 per cm³": 15.1, "1e21 per cm³": 10.5}, "defects_per_cm3_that_lower_it_by": {"a tenth": 1.3e+20, "half": "over 1e21"}, "with_1e20_defects_per_cm3": {"fall_at_300_K_percent": 7.9, "added_thermal_resistivity_at_300_K_m_K_per_kW": 5.2, "conductivity_at_300_K_with_part_of_the_scattering_W_per_m_K": {"the change of mass alone": 15.7, "the change of the bonds alone": 15.3}, "other_conductivities_W_per_m_K": {"along a, at 300 K": {"pure": 12.1, "with_defects": 11.3}, "along b, at 300 K": {"pure": 20.9, "with_defects": 18.9}, "across a and b, at 300 K": {"pure": 16.3, "with_defects": 15.2}, "at 200 K": {"pure": 27.7, "with_defects": 24.1}, "at 400 K": {"pure": 11.8, "with_defects": 11.1}, "at 600 K": {"pure": 7.61, "with_defects": 7.35}, "with boundaries that limit free paths to 20 nm, at 300 K": {"pure": 5.65, "with_defects": 5.23}, "with boundaries that limit free paths to 100 nm, at 300 K": {"pure": 9.04, "with_defects": 8.2}, "with boundaries that limit free paths to 1000 nm, at 300 K": {"pure": 13.1, "with_defects": 11.8}}, "below_which_half_of_the_heat_is_carried_by_relaxation_times_at_300_K": {"frequency_THz": {"pure": 2.2}, "free_path_nm": {"pure": 74}}, "mean_scattering_rates_of_phonons_at_300_K_per_ns": {"1 THz": {"by_the_defects": 0.18, "by_their_mass_alone": 0.048, "by_their_bonds_alone": 0.13, "in_the_pure_crystal": 21}, "1.5 THz": {"by_the_defects": 1.1, "by_their_mass_alone": 0.29, "by_their_bonds_alone": 0.8, "in_the_pure_crystal": 47}, "2 THz": {"by_the_defects": 6.1, "by_their_mass_alone": 1.3, "by_their_bonds_alone": 5.4, "in_the_pure_crystal": 82}, "3 THz": {"by_the_defects": 30, "by_their_mass_alone": 14, "by_their_bonds_alone": 23, "in_the_pure_crystal": 160}, "4 THz": {"by_the_defects": 64, "by_their_mass_alone": 31, "by_their_bonds_alone": 51, "in_the_pure_crystal": 280}, "6 THz": {"by_the_defects": 55, "by_their_mass_alone": 16, "by_their_bonds_alone": 58, "in_the_pure_crystal": 380}}}, "lowest_resonance": "none up to 7.9 THz, below which over 90% of the pure crystal's heat is carried", "the_guest's_neighbours": [{"to": "3 O", "distance_Å": 1.96, "stretching_constant_eV_per_Å2": 14.1}, {"to": "1 O", "distance_Å": 1.99, "stretching_constant_eV_per_Å2": 11.6}, {"to": "2 O", "distance_Å": 2.01, "stretching_constant_eV_per_Å2": 9.3}], "Ga's_neighbours_in_the_pure_crystal": [{"to": "2 O", "distance_Å": 1.94, "stretching_constant_eV_per_Å2": 5.8}, {"to": "1 O", "distance_Å": 1.94, "stretching_constant_eV_per_Å2": 5.4}, {"to": "1 O", "distance_Å": 2.01, "stretching_constant_eV_per_Å2": 3.1}, {"to": "2 O", "distance_Å": 2.08, "stretching_constant_eV_per_Å2": 0.8}], "principal_stiffnesses_against_moving_that_atom_alone_eV_per_Å2": {"Sb": [34.1, 41.1, 45.0], "Ga in the pure crystal": [13.3, 17.4, 19.4]}}, "PBEsol": {"mean_conductivity_at_300_K_without_free_carriers_W_per_m_K": {"pure": 17.2, "1e17 per cm³": 17.2, "1e18 per cm³": 17.2, "1e19 per cm³": 17.0, "1e20 per cm³": 15.8, "1e21 per cm³": 10.7}, "defects_per_cm3_that_lower_it_by": {"a tenth": 1.2e+20, "half": "over 1e21"}, "with_1e20_defects_per_cm3": {"fall_at_300_K_percent": 8.4, "added_thermal_resistivity_at_300_K_m_K_per_kW": 5.4, "conductivity_at_300_K_with_part_of_the_scattering_W_per_m_K": {"the change of mass alone": 16.4, "the change of the bonds alone": 16.0}, "other_conductivities_W_per_m_K": {"along a, at 300 K": {"pure": 12.5, "with_defects": 11.6}, "along b, at 300 K": {"pure": 22.4, "with_defects": 20.2}, "across a and b, at 300 K": {"pure": 16.8, "with_defects": 15.5}, "at 200 K": {"pure": 29.1, "with_defects": 25.1}, "at 400 K": {"pure": 12.3, "with_defects": 11.6}, "at 600 K": {"pure": 7.93, "with_defects": 7.64}, "with boundaries that limit free paths to 20 nm, at 300 K": {"pure": 5.83, "with_defects": 5.37}, "with boundaries that limit free paths to 100 nm, at 300 K": {"pure": 9.48, "with_defects": 8.56}, "with boundaries that limit free paths to 1000 nm, at 300 K": {"pure": 13.8, "with_defects": 12.4}}, "below_which_half_of_the_heat_is_carried_by_relaxation_times_at_300_K": {"frequency_THz": {"pure": 2.2}, "free_path_nm": {"pure": 72}}, "mean_scattering_rates_of_phonons_at_300_K_per_ns": {"1 THz": {"by_the_defects": 0.19, "by_their_mass_alone": 0.056, "by_their_bonds_alone": 0.12, "in_the_pure_crystal": 18}, "1.5 THz": {"by_the_defects": 1.1, "by_their_mass_alone": 0.34, "by_their_bonds_alone": 0.73, "in_the_pure_crystal": 40}, "2 THz": {"by_the_defects": 5.8, "by_their_mass_alone": 1.6, "by_their_bonds_alone": 4.4, "in_the_pure_crystal": 70}, "3 THz": {"by_the_defects": 31, "by_their_mass_alone": 17, "by_their_bonds_alone": 19, "in_the_pure_crystal": 140}, "4 THz": {"by_the_defects": 54, "by_their_mass_alone": 27, "by_their_bonds_alone": 42, "in_the_pure_crystal": 230}, "6 THz": {"by_the_defects": 55, "by_their_mass_alone": 12, "by_their_bonds_alone": 58, "in_the_pure_crystal": 350}}}, "lowest_resonance": {"frequency_THz": 4.4}, "the_guest's_neighbours": [{"to": "3 O", "distance_Å": 1.98, "stretching_constant_eV_per_Å2": 12.9}, {"to": "1 O", "distance_Å": 2.01, "stretching_constant_eV_per_Å2": 10.3}, {"to": "2 O", "distance_Å": 2.03, "stretching_constant_eV_per_Å2": 8.3}], "Ga's_neighbours_in_the_pure_crystal": [{"to": "3 O", "distance_Å": 1.95, "stretching_constant_eV_per_Å2": 5.7}, {"to": "1 O", "distance_Å": 2.02, "stretching_constant_eV_per_Å2": 3.2}, {"to": "2 O", "distance_Å": 2.08, "stretching_constant_eV_per_Å2": 1.2}], "principal_stiffnesses_against_moving_that_atom_alone_eV_per_Å2": {"Sb": [30.3, 36.9, 40.5], "Ga in the pure crystal": [12.6, 16.7, 18.4]}}}, "agreement": "At 300 K, 1e20 of these defects per cm³ lower the mean conductivity by 9.2% in r²SCAN, 7.9% in HSE06 and 8.4% in PBEsol. So the methods agree closely on the added resistivity, whose largest value is 1.02 times the smallest. Beside that of the Ga that it replaces, the guest's mean stiffness is 122% higher in r²SCAN, 140% higher in HSE06 and 126% higher in PBEsol. In every method the change of the bonds alone scatters more than that of mass. The lowest resonance is at 4.6 THz in r²SCAN and 4.4 THz in PBEsol, but HSE06 has none in the range that was searched.", "structure": {"host": {"cell_in_Å": {"r²SCAN": {"a": 12.276, "b": 3.047, "c": 5.822, "β": 103.8}, "HSE06": {"a": 12.285, "b": 3.042, "c": 5.807, "β": 103.736}, "PBEsol": {"a": 12.273, "b": 3.049, "c": 5.811, "β": 103.733}}, "sites_in_r²SCAN": [["Ga", "4i", 0.0907, 0.0, 0.295], ["Ga", "4i", 0.3412, 0.0, 0.1853], ["O", "4i", 0.1647, 0.0, 0.6094], ["O", "4i", 0.1733, 0.0, 0.0629], ["O", "4i", 0.4963, 0.0, 0.7561]], "starting_structure": "a measured one from the Crystallography Open Database"}, "the_guest's_place_in_r²SCAN_as_fractions_of_the_cell": [0.342, 0.0, 0.18], "nearby_atoms_in_r²SCAN_in_Å_from_the_guest_with_x_along_a_and_y_in_the_plane_of_a_and_b": [["Sb", 0.0, 0.0, 0.0], ["O", 1.93, 0.0, 0.38], ["O", -0.34, -1.52, 1.21], ["O", -0.33, 1.52, 1.21], ["O", -1.91, 0.0, -0.6], ["O", 0.18, -1.48, -1.37], ["O", 0.18, 1.48, -1.37], ["Ga", -0.01, 3.13, 0.03], ["Ga", -0.01, -3.13, 0.03], ["Ga", -1.81, -1.57, -2.12], ["Ga", -1.81, 1.57, -2.12], ["O", 1.1, 0.0, 3.22]]}, "notes": {"on all the methods": ["These values are for this defect alone, spread at random, with no clusters or precipitates. The higher concentrations may be far more than the crystal can dissolve.", "A charged defect comes with free carriers or with other defects that balance its charge, and their own scattering is left out, as is any heat that carriers conduct. For a shallow dopant, the free carriers can scatter more than the dopant does.", "The charge's pull on the ions is included only within the supercell. In 16 tests in r²SCAN, carrying it on to 11 Å by Coulomb's law typically raised the added resistivity by about 10% (from −4 to +21%), so it's probably a little low here, unless other charges screen that pull. The rates at the lowest frequencies typically rose by half, and at most nearly threefold, while some others fell. In 56 more tests it moved the lowest resonance by over 10% in about a tenth, and at most by a factor of two.", "Spin–orbit coupling is left out.", "In r²SCAN, the added resistivity at 1e20 per cm³ changes by 3.2% without the finest mesh of wavevectors, by relaxation times, and by 1.4% if the second neighbours' own force constants come from the strain alone.", "One of the pure crystal's shear moduli can be found from its long waves in two ways, which elasticity requires to agree. As speeds of sound, they differ by 8% in r²SCAN, probably from errors in the supercell's most distant force constants. ", "The pure crystal's own force constants and scattering rates were calculated once beforehand, in 1,291 core-hours, which the runs below leave out.", "VASP prints its BRMIX warning once in a charged cell's first, rough run, since that starts from neutral atoms' density. That one is harmless."]}, "run_times": ["r²SCAN relaxation in VASP (90 atoms): 1,105 s on 16 vCPUs (Intel Xeon).", "r²SCAN force constants in VASP, 5 runs (90 atoms): 1,623 to 3,098 s each on 16 vCPUs (AMD EPYC, Intel Xeon).", "the change in the force constants, and the supercell's stability, 4 runs: 1 to 2 s each on 4 vCPUs (AMD EPYC, Intel Xeon).", "r²SCAN relaxation in VASP (160 atoms): 1,447 s on 32 vCPUs (AMD EPYC).", "r²SCAN force constants in VASP, 5 runs (160 atoms): 1,609 to 3,636 s each on 32 vCPUs (AMD EPYC).", "the T-matrix, and the Boltzmann equation in phono3py, 3 runs: 148 to 188 s each on 16 vCPUs (AMD EPYC).", "the scattering's phase shifts, for any resonances, 3 runs: 64 to 78 s each on 16 vCPUs (AMD EPYC, Intel Xeon).", "HSE06 relaxation in VASP (90 atoms): 1,722 s on 32 vCPUs (Intel Xeon).", "HSE06 force constants in VASP, 5 runs (90 atoms): 2,467 to 3,697 s each on 32 vCPUs (AMD EPYC).", "PBEsol relaxation in VASP (90 atoms): 381 s on 16 vCPUs (AMD EPYC).", "PBEsol force constants in VASP (90 atoms): 2,447 s on 16 vCPUs (AMD EPYC)."]}